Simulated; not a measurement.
{"formula": "SbH2Cl6", "space_group": "C2/c", "property": "effective masses", "method": {"name": "r²SCAN+rVV10 without spin–orbit coupling or phonons, as the bare bands' conductivity masses, averaged over each edge's carriers at 300 K", "program": "The DFT code and BoltzTraP2 26.3.1"}, "notes": ["A carrier's mass is the harmonic mean over directions.", "The distance to the next band is the least at one k-point, among the states within 0.1 eV of the edge.", "The moments are held in their order, which a real crystal may have lost at 300 K. Another order, even of nearly the same energy, can halve or double a heavy mass.", "Values are capped at 50 mₑ. A heavier mass is only rough, and the interpolation's noise can make it far too light.", "The remaining notes are on the crystal's structure and ground state.", "r²SCAN+rVV10 can choose the wrong magnetic order, or give one to a crystal that really has none."], "caution": "Some of these results are doubtful; see the notes after them.", "values": {"electron_mass_mₑ": 22, "electron_masses_by_direction_mₑ": {"at 2° from c": 15, "along b": 17, "at 2° from the normal to the bc plane": "over 50"}, "electron_density_of_states_mass_mₑ": 13, "effective_density_of_conduction_states_at_300_K_per_cm3": 1.1e+21, "distance_to_the_next_conduction_band_of_its_spin_eV": 0.0, "hole_mass_mₑ": 4.1, "hole_masses_by_direction_mₑ": {"along c": 3.5, "along b": 3.6, "normal to the bc plane": 6.0}, "hole_density_of_states_mass_mₑ": 3.1, "effective_density_of_valence_states_at_300_K_per_cm3": 1.3e+20, "distance_to_the_next_valence_band_of_its_spin_eV": 0.17}, "structure": {"cell": {"a": 12.44, "b": 11.225, "c": 6.206, "beta": 100.53}, "sites": [["Sb", "4e", 0, 0.1128, 0.25], ["H", "8f", 0.1222, 0.4763, 0.7993], ["Cl", "8f", 0.1201, 0.0799, 0.6211], ["Cl", "8f", 0.1212, 0.2499, 0.1368], ["Cl", "8f", 0.1296, 0.4139, 0.6267]], "relaxed_in": "r²SCAN+rVV10", "starting_structure": "a calculated one from the Alexandria database"}, "ground_state": {"method": "r²SCAN+rVV10", "program": "dft", "energy_above_hull_meV_per_atom": 63, "magnetic_order": "antiferromagnetic"}, "notes_on_the_results": {"notes": ["Electrons: 14.7 mₑ at 2° from c, 16.9 along b and 130 at 2° from the normal to the bc plane, with a harmonic mean of 22.2. Their density-of-states mass, with all bands and valleys, is 12.7 mₑ. At the edge's own wavevector, the next band of its spin lies 0.22 eV higher. Among the states within 0.1 eV of the edge, that vertical distance falls to zero.", "The gap of these bands, 0.35 eV, is well under HSE06's, 0.90, so their edges may be other states than the real ones, or have other shapes.", "The magnetic cell is twice as large as the crystal's primitive cell. That folds the bands, so the next band can be the same one, brought from another wavevector.", "The remaining notes are on the crystal's structure and ground state.", "In r²SCAN+rVV10, a gap as narrow as this crystal's is often half the real one, or less.", "By the formula's charges, its Sb has a partly filled s shell, so in the real crystal those ions may split into two valences, and have no moments. In our tests the lowest forms of BaBiO₃, SrBiO₃ and BiO₂ had two Bi sites and no moments."], "on_the_method": {"known_error": "We have no test on magnets or on bands as narrow as its electrons' and holes', whose masses depend strongly on the functional, and whose real carriers often hop as small polarons."}}, "run_times": {"this_property": ["r²SCAN+rVV10 single point with band energies, 6 runs (36 atoms, 48 k-points, spin-polarised): from 43 s (bands at 1 k-point) to 2.9 min (bands at 320 k-points) on 16 vCPUs (Intel Xeon), summing to 12 min.", "BoltzTraP2, band interpolation and Boltzmann transport (36 atoms, 8 bands, 248 irreducible k-points): 3 s on 4 vCPUs (Intel Xeon).", "Together these used 3.2 vCPU-hours."]}}